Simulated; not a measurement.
{"formula": "Sr3Ni2O6", "space_group": "I4/mmm", "property": "relaxed structure and formation energy", "method": {"name": "r²SCAN+U (U = 2.4 eV on Ni)", "program": "dft", "known_error": "On oxides and halides with a U in our tests, it missed measured formation enthalpies by 0.03 eV per atom and volumes by 1% on average. Its competing phases and elements may have used any of our builds. Put on one zero, their energies agreed within 0.13 meV per atom in nine of ten, but about one magnetic run in fifty ended in another state."}, "notes": ["A learned potential took the relaxation's first steps, and DFT finished it. No distortion of lower symmetry was looked for, except any that an order of spins or orbitals brings, so the crystal may be unstable against one.", "The hull is built from a list of measured and predicted phases of these elements, in the same method. Most of those were relaxed by a learned potential and then loosely by DFT, which in a few left the potential's cell as it was.", "The energies of the metals with a U, and of O₂, F₂ and Cl₂, each have a shift that is fitted to measured formation enthalpies.", "The states at the Fermi level are averaged over about 0.1 eV.", "A label such as Sr1 counts that element's sites, in the structure's order.", "The formation energy is relative to fcc Sr (ferromagnetic in r²SCAN, unlike the real metal; the moments lower that metal by about 8 meV per Sr atom), Ni's fitted energy and O₂'s fitted energy.", "r²SCAN+U can choose the wrong magnetic order, or give one to a crystal that really has none."], "caution": "Some of these results are doubtful; see the notes after them.", "values": {"formation_energy_eV_per_atom": -2.151, "energy_above_hull_meV_per_atom": 55, "band_gap_eV": 0.0, "states_at_fermi_level_per_eV_per_atom": 0.28, "unenhanced_sommerfeld_coefficient_mJ_per_K2_per_mol_of_atoms": 0.66, "density_g_per_cm3": 5.43, "volume_Å3_per_atom": 13.23, "magnetic_order": "antiferromagnetic", "kind_of_order_is_decided_in_this_method": false, "net_moment_μB_per_formula_unit": 0.0, "dimensions_of_bonding": 3, "is_polar": false, "nearest_neighbours_Å": {"Ni–O": 1.91, "Sr–O": 2.47}, "neighbours": {"Sr1": "8 O at 2.56 Å [distorted SrO₈ cube]", "Sr2": "9 O (1 at 2.47, 4 at 2.70 and 4 at 2.71 Å)", "Ni": "5 O (1 at 1.91 and 4 at 1.93 Å) [NiO₅ square pyramid]", "O1": "1 Ni at 1.91 Å and 5 Sr (1 at 2.47 and 4 at 2.71 Å)", "O2": "2 Ni at 1.93 Å (161° apart) and 4 Sr (2 at 2.56 and 2 at 2.70 Å)"}, "shortest_distances_of_other_pairs_Å": {"Sr–Ni": 3.13, "Sr–Sr": 3.63, "Ni–Ni": 3.81}, "lowest_mixture_of_other_formulas": [{"formula": "Sr4Ni3O9", "space_group": "P321", "share_of_atoms": 0.727, "formation_energy_eV_per_atom": -2.105, "structure_is_from": "the Materials Project"}, {"formula": "SrO", "space_group": "Fm-3m", "share_of_atoms": 0.182, "formation_energy_eV_per_atom": -3.05, "structure_is_from": "the Materials Project"}, {"formula": "NiO", "space_group": "Fm-3m", "share_of_atoms": 0.091, "formation_energy_eV_per_atom": -1.234, "structure_is_from": "the Materials Project"}], "energy_above_that_mixture_meV_per_atom": 47}, "structure": {"cell": {"a": 3.808, "c": 20.081}, "sites": [["Sr", "2a", 0, 0, 0], ["Sr", "4e", 0, 0, 0.1808], ["Ni", "4e", 0, 0, 0.3989], ["O", "4e", 0, 0, 0.3037], ["O", "8g", 0, 0.5, 0.0853]], "relaxed_in": "r²SCAN+U (U = 2.4 eV on Ni)", "before_relaxation": {"source": "a calculated one from the Alexandria database", "space_group": "I4/mmm", "cell": {"a": 3.851, "c": 20.412}, "sites": [["Sr", "2a", 0, 0, 0], ["Sr", "4e", 0, 0, 0.1818], ["Ni", "4e", 0, 0, 0.398], ["O", "4e", 0, 0, 0.3026], ["O", "8g", 0, 0.5, 0.0846]]}}, "notes_on_the_results": {"notes": ["Through its 8 O, Sr1 shares faces with 2 Sr, edges with 4 Sr and 8 Ni, and corners with 8 Sr. Through its 9 O, Sr2 shares faces with 5 Sr and 4 Ni, edges with 4 Sr, and corners with 8 Sr and 1 Ni. Through its 5 O, Ni shares faces with 4 Sr, edges with 4 Sr, and corners with 1 Sr and 4 Ni (Ni–O–Ni 161°).", "The crystal lies 55 meV per atom above another structure of this formula, one built by analogy with a form of Sr₃Co₂O₆, in space group R-3c. That structure has a formation energy of −2.205 eV per atom and 12.7 Å³ per atom, and is listed with 22 atoms in its primitive cell. On its own mesh of k-points, that structure's gap is 1.7 eV in r²SCAN+U (a full calculation may find another magnetic order, and a gap that differs by about 1 eV).", "The relaxed crystal is itself among the listed phases, one built by analogy with a form of Sr₃Fe₂O₆.", "The magnetic order is undecided, since the lowest states are too close to rank with confidence.", "The Ni ions lie on a symmetry axis and, by a rough count from the net moment, may have their d level partly filled, and no run started from a Jahn–Teller distortion that alternates from ion to ion. So r²SCAN+U could have missed a gap that needs such a distortion, or an order of the orbitals or charges.", "Occupations of the d shells' natural orbitals, out of 1 for each spin, with U = 2.4 eV on Ni: Ni, majority 1.00, 0.98 × 2, 0.94, 0.80 and minority 1.00, 0.99 × 2, 0.26 × 2.", "The electrons with a U may settle in several states, and this is the lowest that a search found in this cell.", "It has no gap, as the valence and conduction bands overlap, by at least 0.38 eV.", "The crystal comes out as a metal with its U, which suits insulators: a U favours moments, and an order of charges or orbitals that would open a gap can be missed."]}, "run_times": {"relaxation_and_ground_state": ["The learned potential PET-OMat, first guess at the structure, which DFT may not use (11 atoms): 9 s on 4 vCPUs (AMD EPYC).", "r²SCAN+U single point, 11 runs (spin-polarised): from 6 s (11 atoms, 64 k-points) to 61 s (11 atoms, 784 k-points) on 4 vCPUs, summing to 4.0 min.", "r²SCAN+U search for the lowest filling of the orbitals, 3 runs (spin-polarised, light settings): from 14 s to 27 s (both of those: 11 atoms, 25 k-points) on 4 vCPUs, summing to 63 s.", "r²SCAN+U relaxation (11 atoms, 256 k-points, spin-polarised, 6 steps): 47 s on 4 vCPUs (Intel Xeon Platinum 8259CL).", "r²SCAN+U single point, 8 runs (light settings): from 9 s (11 atoms, 243 k-points) to 24 s (22 atoms, 100 k-points, spin-polarised) on 4 vCPUs (AMD EPYC), summing to 2.4 min.", "r²SCAN+U single point, 8 runs (spin-polarised): from 9 s (22 atoms, 100 k-points, light settings) to 54 s (44 atoms, 144 k-points, light settings) on 16 vCPUs (AMD EPYC), summing to 2.5 min.", "r²SCAN+U single point with band energies, 3 runs (22 atoms, 392 k-points, spin-polarised): from 32 s (bands at 111 k-points) to 98 s (bands at 18 k-points) on 16 vCPUs, summing to 3.0 min.", "Together these used 2.0 vCPU-hours."]}}